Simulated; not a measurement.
{"formula": "Mg4Cu3Ag", "space_group": "P4/mmm", "property": "Bader charges", "method": {"name": "r²SCAN, with Bader's analysis of the density", "program": "our DFT code", "known_error": "In our tests on over 100 crystals, our DFT code's and VASP's mean charges of an element differed by 0.01 e in the median, and by about 0.3 e at most, in perchlorates, where our DFT code's match a calculation with all the electrons."}, "notes": ["Sites are numbered by element in the order of the structure's list, and are given only where an element's atoms differ by 0.05 e or more.", "A Bader charge is not an oxidation state: in a salt it's usually smaller, and in an alloy it also counts how the atoms share the space.", "Our own script averages the atoms' charges, and gives any maximum of the density on a bond between two like atoms of a non-metal or metalloid to those atoms.", "Electrons between the atoms, as in an electride, count as an atom's unless the density has a maximum there."], "values": {"mean_charges_e": {"Mg": 1.55, "Cu": -1.52, "Ag": -1.65}, "charges_of_unlike_sites_e": {"Cu1": -1.64, "Cu2": -1.33, "Cu3": -1.59}, "mean_basin_volumes_Å3": {"Mg": 6.0, "Cu": 24.9, "Ag": 28.8}}, "structure": {"cell": {"a": 4.439, "c": 6.463}, "sites": [["Mg", "4i", 0, 0.5, 0.2407], ["Cu", "1a", 0, 0, 0], ["Cu", "1b", 0, 0, 0.5], ["Cu", "1c", 0.5, 0.5, 0], ["Ag", "1d", 0.5, 0.5, 0.5]], "relaxed_in": "r²SCAN", "starting_structure": "a calculated one from the Alexandria database"}, "ground_state": {"method": "r²SCAN", "program": "our DFT code", "energy_above_hull_meV_per_atom": 49, "magnetic_order": "none"}, "run_times": {"this_property": ["Our DFT code, r²SCAN single point with Bader charges (8 atoms, 640 k-points): 31 s on 4 vCPUs (Intel Xeon)."]}}